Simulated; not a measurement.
{"formula": "La2Ru2Ga2B", "space_group": "C2/m", "property": "orbital make-up of the electronic states", "method": {"name": "r²SCAN, with Löwdin's projections of the states", "program": "our DFT code", "known_error": "In our tests on 61 crystals, our DFT code and VASP agreed within 0.05 eV on a centre and 1 point on a share nine times in ten, but another choice of orbitals often changes a share by 10 to 60% of itself, and typically moves a centre by 0.1 eV, or by 0.3 for an early metal's d and 0.7 for a metal's p."}, "notes": ["Our DFT code projects the states on free atoms' orbitals, made orthogonal by Löwdin's method, and our own script averages over energy, so counts and shares are approximate.", "A shell's centre is the mean energy of the middle 80% of its filled states, over all its element's atoms, and its marks are the means around their 10% and 90% points. Its count includes its share of the bonds, so a formally empty shell has one too.", "Energies are from the Fermi level, and states are counted down to −12 eV, or −17 for La 5d, Ga 4s, Ga 4p and B 2p. A shell may have gaps between its marks, so its centre is a mean and needn't be a level. Weight in a distant band can pull a mark far out, and the centre too.", "Densities of states are of both spins, and are converged to about 5%, except beside narrow peaks and in dips. Those at the Fermi level are averaged over about 0.1 eV, so beside a steep edge they take in its tail.", "The rest of the states lies in shells that aren't named, such as most elements' outer s, or in no orbital, as between the atoms. Most metals' empty p shells aren't projected on, so their neighbours' counts and shares take in part of that weight.", "The d shell of La is wide enough to take in part of the neighbours' states, so its weight in the filled states and at the Fermi level can be too high.", "The f shell of La is empty in the free atom, so its count is mixed in from other states, and its weight in the filled states and at the Fermi level depends much on the projection."], "structure": {"cell": {"a": 10.938, "b": 4.475, "c": 7.578, "beta": 131.19}, "sites": [["La", "4i", 0.4425, 0, 0.1817], ["Ru", "4i", 0.2069, 0, 0.3191], ["Ga", "4i", 0.1654, 0, 0.61], ["B", "2a", 0, 0, 0]], "relaxed_in": "r²SCAN", "starting_structure": "a calculated one from the Alexandria database"}, "values": {"filled_shells": {"La 5d": {"electrons_per_atom": 2.0, "centre_eV": -2.34, "lower_mark_eV": -6.6, "upper_mark_eV": -0.3}, "La 4f": {"electrons_per_atom": 0.2, "centre_eV": -1.61, "lower_mark_eV": -4.5, "upper_mark_eV": -0.3}, "Ru 4d": {"electrons_per_atom": 7.3, "centre_eV": -2.25, "lower_mark_eV": -4.3, "upper_mark_eV": -0.8}, "Ga 4s": {"electrons_per_atom": 1.1, "centre_eV": -6.45, "lower_mark_eV": -7.6, "upper_mark_eV": -3.4}, "Ga 4p": {"electrons_per_atom": 2.1, "centre_eV": -2.14, "lower_mark_eV": -4.9, "upper_mark_eV": -0.4}, "B 2p": {"electrons_per_atom": 2.1, "centre_eV": -2.86, "lower_mark_eV": -3.9, "upper_mark_eV": -0.9}}, "states_at_the_fermi_level_per_eV_per_atom": 0.63, "mean_states_per_eV_per_atom_in_ranges_from_the_fermi_level": {"−1.5 to 0 eV": 0.82, "−0.3 to 0 eV": 0.64, "0 to 0.3 eV": 0.57, "0 to 1.5 eV": 0.54}, "shares_at_the_fermi_level_percent": {"La 5d": 35, "Ru 4d": 23, "Ga 4p": 22, "B 2p": 6, "La 4f": 3, "Ga 4s": 2, "the rest": 8}, "states_at_the_fermi_level_per_eV_per_atom_of_its_element": {"La 5d": 0.79, "La 4f": 0.075, "Ru 4d": 0.51, "Ga 4s": 0.05, "Ga 4p": 0.5, "B 2p": 0.25}}, "ground_state": {"method": "r²SCAN", "program": "our DFT code", "energy_above_hull_meV_per_atom": 38, "magnetic_order": "none"}, "notes_on_the_results": {"notes": ["Within 1.5 eV of the Fermi level the density of states, per eV and atom and averaged over about 0.1 eV, is highest (1.21) at −1.40 eV. It stays above half of that from −2.53 to −0.12 eV, which reaches beyond those 1.5 eV. Within 1.5 eV of the Fermi level it is lowest (0.41) at +0.70 eV."]}, "run_times": {"this_property": ["Our DFT code, r²SCAN single point with density of states (7 atoms, 9×9×9 k-mesh, 17×17×17 k-mesh for the density of states): 44 s on 16 vCPUs (AMD EPYC)."]}}